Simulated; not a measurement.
{"formula": "Na3Tl3MnBr8", "space_group": "R-3m", "property": "refractive index and optical absorption", "method": {"name": "r²SCAN+U+rVV10 by independent particles, moved to HSE06's gap, without excitons, local fields, phonons or spin–orbit coupling", "program": "dft", "known_error": "We have no test on magnets, and in our tests on 54 other crystals with direct gaps over 1.2 eV, it missed the refractive index measured below the gap by 3% on average."}, "notes": ["In a magnet one shift for all transitions is crude, and those within an ion's own shell, which colour many such crystals, are missing. If p, d or f levels of Tl form a band edge, spin–orbit coupling mixes them, which can brighten a weak or forbidden transition, though not one that parity forbids, and can shrink the spread between polarisations.", "Spin–orbit coupling, which is left out, narrows the band gap by an estimated 0.19 eV, and may move the onsets by as much.", "The onsets share the error of HSE06's gap. In our tests on 44 magnetic insulators of 3d metals, HSE06 missed the measured gap, mostly an edge of absorption, by 0.7 eV on average, and was usually too wide.", "The remaining notes are on the crystal's structure and ground state.", "In our tests on five chlorides and bromides, the gap in r²SCAN with a U was up to 1.5 eV too narrow.", "With spin–orbit coupling a gap in r²SCAN+U+rVV10 is usually too narrow, so it needn't be nearer the real one than the gap without.", "r²SCAN+U+rVV10 can choose the wrong magnetic order, or give one to a crystal that really has none."], "caution": "Some of these results are doubtful; see the notes after them.", "structure": {"cell": {"a": 8.428, "c": 23.034}, "sites": [["Na", "9d", 0.5, 0, 0.5], ["Tl", "9e", 0.5, 0, 0], ["Mn", "3b", 0, 0, 0.5], ["Br", "6c", 0, 0, 0.2378], ["Br", "18h", 0.1547, 0.8453, 0.5668]], "relaxed_in": "r²SCAN+U+rVV10 (U = 1.7 eV on Mn)", "starting_structure": "a calculated one from the Alexandria database"}, "values": {"refractive_index_at_long_wavelengths": 1.92, "electronic_permittivity": 3.7, "refractive_index_at_589_nm": 1.99, "refractive_index_at_589_nm_by_polarisation": {"across c": 1.95, "along c": 2.06}, "birefringence_at_long_wavelengths": 0.093, "birefringence_at_589_nm": 0.11, "abbe_number": 21, "onset_of_direct_absorption_at_1_per_μm_eV": 4.4, "onset_above_band_gap_eV": 0.88, "onset_of_direct_absorption_at_10_per_μm_eV": 4.61, "direct_absorption_at_589_nm_per_μm": 0, "efficiency_of_an_ideal_solar_cell_0.5_μm_thick_by_direct_absorption_percent": 0.0}, "ground_state": {"method": "r²SCAN+U+rVV10", "program": "dft", "energy_above_hull_meV_per_atom": 39, "magnetic_order": "antiferromagnetic", "kind_of_order_is_decided_in_this_method": false}, "notes_on_the_results": {"notes": ["Every transition is moved up by 0.50 eV, which makes the least direct gap 3.86 eV, as in HSE06. The band gap in HSE06 is 3.52 eV, and without phonons nothing is absorbed between the two.", "The transition across r²SCAN+U+rVV10's least direct gap is forbidden or nearly so: its Kane energy 2|p|²/m is under 0.01 eV. The first transition at that point whose mean Kane energy is 1 eV or more lies 0.73 eV higher.", "Direct absorption that is under 1 per μm, but can still matter in a thick piece, begins at the least direct gap of 3.86 eV.", "Some polarisation reaches 1 per μm at 4.38 eV, and at 4.50 eV all of them do, a spread of 0.11 eV. By axis, it is first reached at 4.48 eV across c and 4.38 eV along c.", "Up to 11 eV, the mean ε₂, smoothed by 0.1 eV, has peaks of 5.5 at 6.4 eV and 4.1 at 9.3 eV.", "The order of its spins splits polarisations that the given structure makes alike, so the spread of the onsets is unsure, and the birefringence may owe something to that order.", "The remaining notes are on the crystal's structure and ground state.", "The magnetic order is undecided, since the lowest states are too close to rank with confidence. The spins lie 8.4 Å or more apart and hardly couple, so they would be paramagnetic at all but the lowest temperatures.", "The ground state's band edges weren't searched for again with spin–orbit coupling, so its gap with that may be too wide."]}, "run_times": {"this_property": ["HSE06 single point with band energies (30 atoms, 8 k-points, bands at 5 k-points, spin-polarised): 1.9 min on 32 vCPUs (Intel Xeon).", "PBEsol+U single point (30 atoms, 4 k-points, spin-polarised): 22 s on 4 vCPUs (Intel Xeon).", "HSE06 single point (30 atoms, 8 k-points, spin-polarised): 64 s on 32 vCPUs (Intel Xeon).", "r²SCAN+U+rVV10 single point with independent-particle optics (30 atoms, 54 k-points, 310 bands, k·p interpolation between the k-points, spin-polarised): 7.8 min on 16 vCPUs (Intel Xeon).", "r²SCAN+U+rVV10 single point with independent-particle optics (30 atoms, 54 k-points, 1 k-point for the optics, 77 empty bands, spin-polarised): 3.7 min on 16 vCPUs (Intel Xeon).", "Together these used 4.7 vCPU-hours."]}}